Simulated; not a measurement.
{"formula": "LiCoO2", "space_group": "R-3m", "property": "the gap in a hybrid whose exact exchange follows the crystal's screening at every distance", "method": {"name": "a range-separated dielectric-dependent hybrid, starting from the crystal as relaxed in r²SCAN+U (U = 2.3 eV on Co)", "program": "dft", "run_in": "DD-RSH-CAM", "in_general": "DD-RSH-CAM (Chen et al., 2018, Phys. Rev. Materials 2, 073803) has full exact exchange at short range, and at long range a share 1/ε∞, by r²SCAN. Elements beyond Ni bring spin–orbit coupling, except beside some lanthanides. Zero-point motion is omitted. On 37 semiconductors without O or Cu, at measured cells, its mean error was 0.16 eV, and plain HSE06's 0.22. Many oxides' gaps are 0.5 to 1 eV too wide. The DFT code gives the permittivity, the screening and the levels. Our own scripts fit the range, and find the band edges, taking levels between the k-mesh's points from a like hybrid of shorter range.", "caveats": ["Where a band edge is made of d levels whose shell isn't full, DD-RSH-CAM's gap can be far too wide: by 1 to 3 eV in the monoxides from MnO to NiO (Liu et al., 2020, J. Phys.: Condens. Matter 32, 015502). In our tests it is 0.7 eV too wide in TiO₂, whose shell is empty, and in LiCoO₂, whose cobalt has no moment, it is 6.5 eV where HSE06 gives 4.2.", "If this gap lies between the filled and the empty d levels of Co, a hybrid may overstate it, since in pyrite HSE06 sets such levels over 1 eV farther apart than GW does (Zhang and Jiang, 2021, Front. Chem. 9, 747972)."]}, "notes": ["If this gap lies between the filled and the empty d levels of Co, a hybrid may overstate it, since in pyrite HSE06 sets such levels over 1 eV farther apart than GW does (Zhang and Jiang, 2021, Front. Chem. 9, 747972).", "Where a band edge is made of d levels whose shell isn't full, DD-RSH-CAM's gap can be far too wide: by 1 to 3 eV in the monoxides from MnO to NiO (Liu et al., 2020, J. Phys.: Condens. Matter 32, 015502). In our tests it is 0.7 eV too wide in TiO₂, whose shell is empty, and in LiCoO₂, whose cobalt has no moment, it is 6.5 eV where HSE06 gives 4.2."], "caution": "Some of these results are doubtful; see the notes after them.", "structure": {"cell": {"a": 2.807, "c": 14.002}, "sites": [["Li", "3a", 0, 0, 0], ["Co", "3b", 0, 0, 0.5], ["O", "6c", 0, 0, 0.2398]], "relaxed_in": "r²SCAN+U (U = 2.3 eV on Co)", "starting_structure": "a measured one from the Crystallography Open Database"}, "values": {"band_gap_by_DD-RSH-CAM_in_eV": 6.55, "excess_of_the_least_direct_gap_over_the_band_gap_by_DD-RSH-CAM_in_eV": 0.35, "electronic_permittivity_by_r²SCAN": 6.0, "inverse_range_of_the_screening_in_Å⁻¹": 1.47}, "notes_on_the_results": {"notes": ["The DFT code calculated the crystal as relaxed in r²SCAN+U, with no atom moved, and made its orbitals self-consistent in the dielectric-dependent hybrid DD-RSH-CAM. Here its share of exact exchange falls from 100% at short range to 16.7% at long range, and the rest is PBE's. The share is half way down when two electrons are 0.32 Å apart.", "The share at long range is the inverse of the electronic permittivity, which by perturbation theory in r²SCAN is 6.00, the mean of the principal values 3.86, 7.06 and 7.06. One share is a rough description of screening that differs so much by direction.", "The inverse range, μ = 1.47 Å⁻¹, is fitted to the screening, as calculated at 128 wavevectors in the random-phase approximation on r²SCAN's bands.", "Band gap in DD-RSH-CAM, without spin–orbit coupling: 6.55 eV, indirect, from Γ to a point near k = (0.24, 0, 1.15). The least direct gap is 6.90 eV, at a point near k = (0.25, 0, 1). Here k is in the reciprocal axes of the conventional cell.", "r²SCAN's own gap on this structure, without the coupling, is 1.90 eV."]}, "run_times": {"this_calculation": ["r²SCAN single point, 2 runs (4 atoms): 1 s (256 k-points) and 2 s (1,323 k-points) on 4 vCPUs (Intel Xeon).", "r²SCAN single point with band energies, 2 runs (4 atoms, 256 k-points): 3 s (bands at 182 k-points) and 4 s (bands at 25 k-points) on 4 vCPUs (Intel Xeon).", "r²SCAN DFPT permittivity and Born charges with their ground state (4 atoms, 500 k-points, 600-point k-mesh for the field's response in a reduced basis): 2.2 min on 4 vCPUs (Intel Xeon).", "RPA@r²SCAN dielectric matrix at one q-point with its ground state (4 atoms, 16 k-points, 286 empty bands, 150 eV screening cutoff): 2 s on 4 vCPUs (Intel Xeon).", "DD-RSH-CAM single point (4 atoms, 256 k-points): 11 s on 16 vCPUs (Intel Xeon).", "DD-RSH-CAM's screened stand-in single point with band energies (4 atoms, 256 k-points, bands at 5 k-points): 30 s on 16 vCPUs (Intel Xeon).", "Together these used 21 vCPU-minutes."]}}